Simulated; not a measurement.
{"formula": "Zr3CSb", "space_group": "Cmcm", "property": "optical response and colour of a metal", "method": {"name": "r²SCAN", "program": "dft", "known_error": "In our tests on 21 metals, its reflectance near 633 nm missed the measured one by 4 percentage points in the median, but by 19 to 28 in copper, TiN and AuAl₂, and in an earlier test by 38 in VN."}, "notes": ["The spectrum is that of independent particles, without local fields or spin–orbit coupling. The free electrons' damping isn't calculated, but taken as 0.1 eV. The transitions between bands are smeared by 0.1 eV, and their lifetimes, which would smooth peaks and dips, are left out.", "A reflectance is a flat surface's at normal incidence, and the colour is that of its mirror reflection in daylight. They and ε are means over polarisations. The film is free-standing and has that mean ε, and the sunlight is AM1.5G. The sphere is far smaller than the wavelength, and a value for a range is a mean over photon energy. The dip is the lowest clear local minimum from 390 to 750 nm, and its place is only rough.", "The lowest plasmon is taken as the first energy at which ε₁ rises through zero with an ε₂ under 2, or under 5 if that zero is sharp. The strongest peak of energy loss can lie far higher. Over 8 eV ε₁ often grazes zero, so the plasmon can be many eV wide, and another zero could have counted. Its energy hasn't been tested against measurement."], "values": {"unscreened_plasma_energy_of_free_electrons_eV": 3.11, "least_unscreened_plasma_energy_over_polarisations_eV": 2.29, "polarisation_of_plasmon_and_onset": "along a", "lowest_plasmon_eV": 17.84, "interband_onset_eV": null, "reflectance_percent": {"450 nm": 40, "550 nm": 46, "633 nm": 49, "650 nm": 50}, "permittivity_at_633_nm": {"ε1": 1.4, "ε2": 16}, "dip_in_reflectance": {"wavelength_nm": 390, "reflectance_percent": 39}, "interband_ε2": {"0.5 eV": 43, "0.75 eV": 28, "1 eV": 27, "1.25 eV": 25, "1.5 eV": 25, "2 eV": 15, "3 eV": 11, "5 eV": 10}, "colour_CIELAB": {"L*": 73, "a*": 1, "b*": 6, "C*": 6}, "sunlight_absorbed_by_an_opaque_piece_percent": 49, "daylight_through_a_10_nm_film_percent": 31, "width_of_hyperbolic_range_eV": 0.0, "absorption_of_a_small_sphere_in_water_um2_per_um3": {"400 to 700 nm": 16, "700 to 1350 nm": 5.4}, "mean_interband_ε2_from_800_to_2500_nm": 28}, "structure": {"cell": {"a": 3.588, "b": 11.62, "c": 9.018}, "sites": [["Zr", "4c", 0, 0.0484, 0.25], ["Zr", "8f", 0, 0.3752, 0.0477], ["C", "4a", 0, 0, 0], ["Sb", "4c", 0, 0.7477, 0.25]], "relaxed_in": "r²SCAN", "starting_structure": "a calculated one, made by putting other elements into a structure from the Materials Project or the Crystallography Open Database and relaxing it with the learned potential PET-OMat"}, "ground_state": {"method": "r²SCAN", "program": "dft", "energy_above_hull_meV_per_atom": 0, "magnetic_order": "none"}, "notes_on_the_results": {"notes": ["The free electrons' plasma energy is 3.11 eV (4.0 along a, 2.3 along b and 2.7 along c). The plasmon is given for light polarised along a, where the crystal conducts best. That polarisation's ε₁ first rises through zero at 1.14 eV, but with an ε₂ of 24 that is too damped to count as a plasmon. The lowest zero that is sharp, or has little loss, is the plasmon at 17.84 eV.", "For light polarised along a, the ε₂ of the transitions between bands is already over 1 at 0.3 eV, the lowest energy that is looked at, so no onset is given. A clear window, in which it stays under 1 just above the plasmon, is looked for only where the plasmon lies under 5 eV.", "At 633 nm, by axis, ε is −0.13 + 15i along a, 1.2 + 15i along b and 3.2 + 18i along c.", "The absorption of a small sphere of it in water has no strong, clear peak between 0.5 and 5 eV, but rises to 43 μm² per μm³ by 5 eV. The sphere's plasmon needs ε₁ near −3.5 and a small ε₂.", "From 5.33 eV to 6.23 eV, ε₁ is negative for one polarisation and positive for another, and that is the widest of several such stretches. But to count as hyperbolic it has to be larger in size than ε₂ in both, and no such range is 0.05 eV wide. Within that stretch it comes nearest at 5.79 eV, where ε is 0.49 + 9.4i along a, −1.7 + 9.8i along b and 1.7 + 9.8i along c."]}, "run_times": {"this_property": ["r²SCAN single point with independent-particle optics (10 atoms, 324 k-points, 85 empty bands): 15 min on 4 vCPUs (AMD EPYC)."]}}